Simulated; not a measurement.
{"formula": "Ba2Cu2Ga", "space_group": "R-3m", "property": "Bader charges", "method": {"name": "r²SCAN+rVV10, with Bader's analysis of the density", "program": "our DFT code", "known_error": "In our tests on over 100 crystals, our DFT code's and VASP's mean charges of an element differed by 0.01 e in the median, and by about 0.3 e at most, in perchlorates, where our DFT code's match a calculation with all the electrons."}, "notes": ["A Bader charge is not an oxidation state: in a salt it's usually smaller, and in an alloy it also counts how the atoms share the space.", "Our own script averages the atoms' charges, and gives any maximum of the density on a bond between two like atoms of a non-metal or metalloid to those atoms."], "caution": "Some of these results are doubtful; see the notes after them.", "structure": {"cell": {"a": 4.278, "c": 28.274}, "sites": [["Ba", "6c", 0, 0, 0.4285], ["Cu", "6c", 0, 0, 0.3199], ["Ga", "3a", 0, 0, 0]], "relaxed_in": "r²SCAN+rVV10", "starting_structure": "a calculated one from the Alexandria database"}, "values": {"mean_charges_e": null}, "ground_state": {"method": "r²SCAN+rVV10", "program": "our DFT code", "energy_above_hull_meV_per_atom": 29, "magnetic_order": "ferromagnetic", "kind_of_order_is_decided_in_this_method": false}, "notes_on_the_results": {"notes": ["A run for this analysis departs from the ground state's: a moment differs by 0.38 μB. So one of the two isn't converged, or they are in different states. For that reason its figures, which follow, don't count as the crystal's values.", "Bader charges, in e, as each element's mean: Cu −0.48 and Ga −0.35.", "The density has maxima away from the nuclei, whose 0.27 electrons per formula unit belong to no atom.", "Some are so faint that a small change of the density could remove them. Ba has +0.79 e with them and about +0.65 without, so its charge is not settled.", "The atoms' regions have mean volumes, in Å³, of: Ba 41.8, Cu 18.2 and Ga 21.6. They leave out 5% of the cell, where the density is under 0.001 electrons per bohr³ or belongs to no atom.", "The remaining notes are on the crystal's structure and ground state.", "An estimate puts this formula's other structure higher. It rests on a stored DFT result in our DFT code's r²SCAN, shifted by a fit to the scale of our DFT code's r²SCAN+rVV10. Only the shift depends on a structure that a learned potential relaxed.", "The magnetic order is undecided, since no order with opposed spins was tried. DFT often gives a metal weak moments that the real one lacks, so this one's may not be real."]}, "run_times": {"this_property": ["Our DFT code, r²SCAN+rVV10 single point with Bader charges (5 atoms, 722 k-points, spin-polarised): 97 s on 16 vCPUs (AMD EPYC)."]}}